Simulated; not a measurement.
{"formula": "La3Ni3Si7", "space_group": "Amm2", "property": "orbital make-up of the electronic states", "method": {"name": "r²SCAN, with Löwdin's projections of the states", "program": "our DFT code", "known_error": "In our tests on 61 crystals, our DFT code and VASP agreed within 0.05 eV on a centre and 1 point on a share nine times in ten, but another choice of orbitals often changes a share by 10 to 60% of itself, and typically moves a centre by 0.1 eV, or by 0.3 for an early metal's d and 0.7 for a metal's p."}, "notes": ["Our DFT code projects the states on free atoms' orbitals, made orthogonal by Löwdin's method, and our own script averages over energy, so counts and shares are approximate.", "A shell's centre is the mean energy of the middle 80% of its filled states, over all its element's atoms, and its marks are the means around their 10% and 90% points. Its count includes its share of the bonds, so a formally empty shell has one too.", "Energies are from the Fermi level, and states are counted down to −12 eV, or −17 for La 5d and Si 3p. A shell may have gaps between its marks, so its centre is a mean and needn't be a level. Weight in a distant band can pull a mark far out, and the centre too.", "Densities of states are of both spins, and are converged to about 5%, except beside narrow peaks and in dips. Those at the Fermi level are averaged over about 0.1 eV, so beside a steep edge they take in its tail.", "The rest of the states lies in shells that aren't named, such as most elements' outer s, or in no orbital, as between the atoms. Most metals' empty p shells aren't projected on, so their neighbours' counts and shares take in part of that weight.", "The d shell of La is wide enough to take in part of the neighbours' states, so its weight in the filled states and at the Fermi level can be too high.", "The f shell of La is empty in the free atom, so its count is mixed in from other states, and its weight in the filled states and at the Fermi level depends much on the projection."], "values": {"filled_shells": {"La 5d": {"electrons_per_atom": 2.4, "centre_eV": -3.07, "lower_mark_eV": -8.4, "upper_mark_eV": -0.6}, "La 4f": {"electrons_per_atom": 0.2, "centre_eV": -2.02, "lower_mark_eV": -5.8, "upper_mark_eV": -0.3}, "Ni 3d": {"electrons_per_atom": 8.9, "centre_eV": -2.53, "lower_mark_eV": -3.9, "upper_mark_eV": -1.3}, "Si 3p": {"electrons_per_atom": 2.8, "centre_eV": -3.62, "lower_mark_eV": -8.3, "upper_mark_eV": -1.0}}, "states_at_the_fermi_level_per_eV_per_atom": 0.29, "mean_states_per_eV_per_atom_in_ranges_from_the_fermi_level": {"−1.5 to 0 eV": 0.51, "−0.3 to 0 eV": 0.29, "0 to 0.3 eV": 0.34, "0 to 1.5 eV": 0.37}, "shares_at_the_fermi_level_percent": {"Si 3p": 36, "La 5d": 24, "Ni 3d": 19, "La 4f": 7, "the rest": 14}, "states_at_the_fermi_level_per_eV_per_atom_of_its_element": {"La 5d": 0.31, "La 4f": 0.085, "Ni 3d": 0.24, "Si 3p": 0.2}}, "structure": {"cell": {"a": 4.221, "b": 4.129, "c": 26.175}, "sites": [["La", "2a", 0, 0, 0], ["La", "2a", 0, 0, 0.3672], ["La", "2b", 0.5, 0, 0.682], ["Ni", "2a", 0, 0, 0.1321], ["Ni", "2b", 0.5, 0, 0.548], ["Ni", "2b", 0.5, 0, 0.8135], ["Si", "2a", 0, 0, 0.2192], ["Si", "2a", 0, 0, 0.5899], ["Si", "2a", 0, 0, 0.7753], ["Si", "2b", 0.5, 0, 0.0902], ["Si", "2b", 0.5, 0, 0.2748], ["Si", "2b", 0.5, 0, 0.4581], ["Si", "2b", 0.5, 0, 0.9059]], "relaxed_in": "r²SCAN", "starting_structure": "a calculated one from the Materials Project"}, "ground_state": {"method": "r²SCAN", "program": "our DFT code", "energy_above_hull_meV_per_atom": 0, "magnetic_order": "none"}, "notes_on_the_results": {"notes": ["Within 1.5 eV of the Fermi level the density of states, per eV and atom and averaged over about 0.1 eV, is highest (0.80) at −1.20 eV. Within 1.5 eV of the Fermi level it is lowest (0.26) at +0.70 eV."]}, "run_times": {"this_property": ["Our DFT code, r²SCAN single point with density of states (13 atoms, 9×9×9 k-mesh, 16×16×16 k-mesh for the density of states): 2.4 min on 16 vCPUs (AMD EPYC)."]}}